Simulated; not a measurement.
{"formula": "Na5CoF8", "space_group": "Cmmm", "property": "magnetic ground state among collinear orders", "method": {"name": "r²SCAN+U (U = 2.3 eV on Co)", "program": "dft", "known_error": "On oxides and halides with a U in our tests, it told rightly whether a magnet has a net moment or is an antiferromagnet in 158 of 184, missed measured ordered moments by 0.3 μB on average, and gave an order to 10 of 11 that really have none. Its competing phases and elements may have used any of our builds. Put on one zero, their energies agreed within 0.13 meV per atom in nine of ten, but about one magnetic run in fifty ended in another state."}, "notes": ["The moments are spins alone, and a site's is that within a sphere whose radius is about 0.4 of its atom's shortest bond.", "A label such as F2 counts that element's sites, in the structure's order.", "In our tests on five chlorides and bromides, the gap in r²SCAN with a U was up to 1.5 eV too narrow. We have tested no fluoride, whose gap may be several eV too narrow."], "caution": "Some of these results are doubtful; see the notes after them.", "structure": {"cell": {"a": 6.462, "b": 9.232, "c": 6.528}, "sites": [["Na", "2a", 0, 0, 0], ["Na", "8m", 0.25, 0.25, 0.2429], ["Co", "2d", 0, 0, 0.5], ["F", "4i", 0, 0.2369, 0], ["F", "4j", 0, 0.2128, 0.5], ["F", "8o", 0.2013, 0, 0.2872]], "relaxed_in": "r²SCAN+U (U = 2.3 eV on Co)", "starting_structure": "a calculated one, made by putting other elements into a structure from the Materials Project or the Crystallography Open Database and relaxing it with the learned potential PET-OMat"}, "values": {"magnetic_order": "ferromagnetic", "kind_of_order_is_decided_in_this_method": false, "net_moment_μB_per_formula_unit": 4.0, "magnetisation_T": 0.24, "site_moments_μB": {"Co": 3.14, "F2": 0.08, "F3": 0.12}, "list_of_orders": [{"order": "spins opposed in half of the Co–Co pairs at 5.63 Å and all at 6.53 Å", "energy_meV_per_magnetic_atom": -0.2}, {"order": "spins opposed in all of the Co–Co pairs at 5.63 Å and all at 6.53 Å", "energy_meV_per_magnetic_atom": -0.2}, {"order": "spins opposed in none of the Co–Co pairs at 5.63 Å and all at 6.53 Å", "energy_meV_per_magnetic_atom": -0.1}, {"order": "spins opposed in all of the Co–Co pairs at 5.63 Å and none at 6.53 Å", "energy_meV_per_magnetic_atom": -0.1}, {"order": "parallel spins", "energy_meV_per_magnetic_atom": 0}]}, "ground_state": {"method": "r²SCAN+U", "program": "dft", "energy_above_hull_meV_per_atom": 33}, "notes_on_the_results": {"notes": ["By their coarse meshes of k-points, the list's energies can be several meV off.", "The lowest orders that were compared lie within 1 meV per magnetic atom of each other, so in this method the crystal would order only below about 10 K, if at all, unless other pairs of spins couple more strongly.", "The magnetic order is undecided, since the lowest states are too close to rank with confidence. The values are for one of them.", "This is the lowest state found from seven collinear starts. The list's distances and energies, per Co, are from rougher runs with fewer k-points, on the structure relaxed from parallel spins. The differences below zero are too small for those runs to tell, and the lowest had no final run. In the rougher runs, an opposed order at −0.2 meV per Co has a gap in r²SCAN+U that is 0.07 eV wider than parallel spins'. The list leaves out further states, from −0.1 up.", "The electrons with a U may settle in several states, and this is the lowest that a search found in this cell."]}}